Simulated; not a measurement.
{"formula": "Na2BeCl4", "space_group": "Pnma", "property": "relaxed structure and formation energy", "method": {"name": "r²SCAN", "program": "dft", "known_error": "On oxides and halides in our tests, it missed measured formation enthalpies by 0.07 eV per atom and volumes by 1% on average. Its competing phases and elements may have used any of our builds. Put on one zero, their energies agreed within 0.13 meV per atom in nine of ten, but about one magnetic run in fifty ended in another state."}, "notes": ["A learned potential took the relaxation's first steps, and DFT finished it. No distortion of lower symmetry was looked for, except any that an order of spins or orbitals brings, so the crystal may be unstable against one.", "The hull is built from a list of measured and predicted phases of these elements, in the same method. Most of those were relaxed by a learned potential and then loosely by DFT, which in a few left the potential's cell as it was.", "A label such as Na1 counts that element's sites, in the structure's order.", "The formation energy is relative to bcc Na, hcp Be and Cl₂ molecules.", "The relaxed crystal is itself among the listed phases, one from the Materials Project.", "The gap of a halide in r²SCAN is typically 25 to 35% too narrow, by our tests."], "values": {"formation_energy_eV_per_atom": -1.926, "energy_above_hull_meV_per_atom": 0, "cohesive_energy_eV_per_atom": 3.52, "band_gap_eV": 6.35, "gap_is_direct": true, "least_direct_gap_eV": 6.35, "density_g_per_cm3": 2.0, "volume_Å3_per_atom": 23.29, "magnetic_order": "none", "dimensions_of_bonding": 3, "is_polar": false, "nearest_neighbours_Å": {"Be–Cl": 2.02, "Na–Cl": 2.73}, "neighbours": {"Na1": "6 Cl (2 at 2.73, 2 at 2.79 and 2 at 2.85 Å) [NaCl₆ octahedron, angles 74 to 106°]", "Na2": "6 Cl (1 at 2.76, 2 at 2.82 and 3 at 2.83 Å) [NaCl₆ octahedron, angles 71 to 115°]", "Be": "4 Cl (1 at 2.02 and 3 at 2.05 Å) [BeCl₄ tetrahedron]", "Cl1": "1 Be at 2.05 Å and 3 Na (2 at 2.73 and 1 at 2.76 Å)", "Cl2": "1 Be at 2.02 Å and 3 Na (1 at 2.83 and 2 at 2.85 Å)", "Cl3": "1 Be at 2.05 Å and 3 Na (1 at 2.79, 1 at 2.82 and 1 at 2.83 Å)"}, "shortest_distances_of_other_pairs_Å": {"Na–Be": 3.41}, "lowest_mixture_of_other_formulas": [{"formula": "NaCl", "space_group": "Fm-3m", "share_of_atoms": 0.571, "formation_energy_eV_per_atom": -2.098, "structure_is_from": "the Materials Project"}, {"formula": "BeCl2", "space_group": "I4_1/acd", "share_of_atoms": 0.429, "formation_energy_eV_per_atom": -1.651, "structure_is_from": "the Materials Project"}], "energy_above_that_mixture_meV_per_atom": -20}, "measured": ["Measured on Na2BeCl4 (phase not stated): formation enthalpy -1324.2 kJ/mol (298 K)."], "structure": {"cell": {"a": 13.324, "b": 8.038, "c": 6.088}, "sites": [["Na", "4a", 0, 0, 0], ["Na", "4c", 0.2274, 0.25, 0.4817], ["Be", "4c", 0.4074, 0.25, 0.9037], ["Cl", "4c", 0.0511, 0.25, 0.7181], ["Cl", "4c", 0.4078, 0.25, 0.2351], ["Cl", "8d", 0.164, 0.5462, 0.2771]], "relaxed_in": "r²SCAN", "before_relaxation": {"source": "a calculated one from the Materials Project", "space_group": "Pnma", "cell": {"a": 13.341, "b": 7.988, "c": 6.077}, "sites": [["Na", "4a", 0, 0, 0], ["Na", "4c", 0.2284, 0.25, 0.4854], ["Be", "4c", 0.4085, 0.25, 0.9071], ["Cl", "4c", 0.0514, 0.25, 0.7166], ["Cl", "4c", 0.4082, 0.25, 0.2386], ["Cl", "8d", 0.163, 0.545, 0.2798]]}}, "notes_on_the_results": {"notes": ["Through its 6 Cl, Na1 shares edges with 4 Na and 2 Be, and corners with 4 Na (Na–Cl–Na 113 to 123°) and 2 Be. Through its 6 Cl, Na2 shares edges with 2 Na and 1 Be, and corners with 8 Na (Na–Cl–Na 113 to 128°) and 4 Be. Through its 4 Cl, Be shares edges with 3 Na, and corners with 6 Na.", "Learned potentials relaxed some other structures of this formula and put them higher, and DFT didn't calculate them. The nearest is in space group Pbam, and is estimated to lie about 185 meV per atom higher.", "No moments survive from a start with parallel spins.", "The band gap is direct, at Γ."]}, "run_times": {"relaxation_and_ground_state": ["The learned potential PET-MAD, first guess at the structure, which DFT may not use (28 atoms): 17 s on 4 vCPUs (AMD EPYC).", "r²SCAN single point, 2 runs (28 atoms): 20 s (18 k-points, spin-polarised) and 24 s (72 k-points) on 4 vCPUs.", "r²SCAN relaxation (28 atoms, 18 k-points, 4 steps): 25 s on 4 vCPUs (Intel Xeon 6975P-C).", "r²SCAN single point with band energies (28 atoms, 18 k-points, bands at 36 k-points): 17 s on 16 vCPUs (AMD EPYC).", "r²SCAN single point with band energies (28 atoms, 18 k-points, bands at 4 k-points): 19 s on 4 vCPUs (Intel Xeon 6975P-C).", "Together these used 12 vCPU-minutes."]}}